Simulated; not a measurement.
{"formula": "C16H10CdN4O4S2", "space_group": "P-1", "property": "relaxed structure and formation energy", "method": {"name": "r²SCAN+rVV10", "program": "dft", "known_error": "On molecular and organic crystals with hydrogen in our tests, none with a Hubbard U, it put 14 formation energies 0.1 eV per atom below their measured enthalpies, and made volumes 5% too small, on average. Its competing phases and elements may have used any of our builds. Put on one zero, their energies agreed within 0.13 meV per atom in nine of ten, but about one magnetic run in fifty ended in another state."}, "notes": ["The hull is built from a list of measured and predicted phases of these elements, in the same method. Most of those were relaxed by a learned potential and then loosely by DFT, which in a few left the potential's cell as it was.", "The formation energy leaves out zero-point energy, which matters with so much hydrogen, and in our tests those of compounds rich in N–H bonds lay 0.06 to 0.19 eV per atom below their measured enthalpies.", "An organic compound can lie far above the hull and still keep, since its bonds change only over high barriers.", "The groups are judged by their atoms' distances, and leave out bonds to metals.", "A label such as C1 counts that element's sites, in the structure's order.", "The formation energy is relative to hcp Cd, graphite, O₂ molecules, N₂ molecules, H₂ molecules and orthorhombic S₈.", "Our list of phases has no other structure of this formula, so none was compared.", "The gap in r²SCAN+rVV10 is typically 20 to 30% too narrow, by our tests."], "values": {"formation_energy_eV_per_atom": -0.259, "energy_above_hull_meV_per_atom": 189, "cohesive_energy_eV_per_atom": 5.25, "band_gap_eV": 2.99, "gap_is_direct": true, "least_direct_gap_eV": 2.99, "density_g_per_cm3": 2.05, "volume_Å3_per_atom": 10.93, "magnetic_order": "none", "covalent_groups_of_non_metals_per_formula_unit": {"C8H5N2O2S": 2}, "dimensions_of_bonding": 1, "is_polar": false, "nearest_neighbours_Å": {"N–H": 1.01, "C–H": 1.08, "C–O": 1.26, "C–N": 1.31, "C–C": 1.38, "C–S": 1.74, "Cd–O": 2.19}, "neighbours": {"Cd": "5 O at 2.19 to 2.65 Å and 1 N at 2.29 Å [1 more O at 2.87 Å]", "C1 and C15": "2 N at 1.31 to 1.34 Å (124 to 125° apart) and 1 S at 1.76 Å", "C2 and C14": "2 C at 1.38 to 1.42 Å (122° apart) and 1 S at 1.74 Å", "C3, C7, C8, C9, C10 and C11": "1 H at 1.08 Å and 2 C at 1.38 to 1.40 Å (C–C–C 118 to 122°)", "C4 and C12": "1 N at 1.37 Å and 2 C at 1.40 to 1.42 Å", "C5 and C16": "3 C at 1.40 to 1.48 Å", "C6 and C13": "2 O at 1.26 to 1.28 Å (121 to 122° apart) and 1 C at 1.48 Å", "O1": "1 C at 1.27 Å and 2 Cd at 2.46 and 2.65 Å", "O2, O3 and O4": "1 C at 1.26 to 1.28 Å and 1 Cd at 2.19 to 2.30 Å (C–O–Cd 96 to 131°)", "N1 and N4": "2 H at 1.01 to 1.04 Å (113 to 118° apart) and 1 C at 1.32 to 1.34 Å", "N2": "2 C at 1.33 and 1.37 Å (112° apart) and 1 Cd at 2.29 Å", "N3": "2 C at 1.31 and 1.37 Å (111° apart)", "H1, H4, H5, H6, H7 and H8": "1 C at 1.08 Å", "H2 and H9": "1 N at 1.02 Å, facing 1 O at 1.86 to 2.00 Å (N–H···O 164 to 166°)", "H3": "1 N at 1.04 Å, facing 1 N at 1.81 Å (N–H···N 173°)", "H10": "1 N at 1.01 Å", "S1 and S2": "2 C at 1.74 to 1.76 Å (89 to 90° apart)"}, "shortest_distances_of_other_pairs_Å": {"Cd–C": 2.72}, "lowest_mixture_of_other_formulas": [{"formula": "C", "share_of_atoms": 0.413}, {"formula": "(NH4)2SO4", "space_group": "Pna2_1", "share_of_atoms": 0.261, "formation_energy_eV_per_atom": -0.92, "structure_is_from": "the Materials Project"}, {"formula": "NH4CH2O2N", "space_group": "Ibam", "share_of_atoms": 0.212, "formation_energy_eV_per_atom": -0.731, "structure_is_from": "the Materials Project"}, {"formula": "CdS", "space_group": "P6_3mc", "share_of_atoms": 0.054, "formation_energy_eV_per_atom": -0.786, "structure_is_from": "the Materials Project"}, {"formula": "N2", "space_group": "P4_2/mnm", "share_of_atoms": 0.031, "formation_energy_eV_per_atom": -0.047, "structure_is_from": "the Materials Project"}, {"formula": "(NH4)2S5", "space_group": "P2_1/c", "share_of_atoms": 0.029, "formation_energy_eV_per_atom": -0.3, "structure_is_from": "the Materials Project"}], "energy_above_that_mixture_meV_per_atom": 189}, "structure": {"cell": {"a": 8.248, "b": 9.696, "c": 10.641, "alpha": 77.69, "beta": 83.65, "gamma": 77.16}, "sites": [["Cd", "2i", 0.2339, 0.0419, 0.4913], ["C", "2i", 0.0117, 0.2753, 0.2704], ["C", "2i", 0.0599, 0.5065, 0.3056], ["C", "2i", 0.0669, 0.6425, 0.3234], ["C", "2i", 0.1531, 0.38, 0.3777], ["C", "2i", 0.1743, 0.652, 0.4126], ["C", "2i", 0.1796, 0.7924, 0.4434], ["C", "2i", 0.2635, 0.3915, 0.4636], ["C", "2i", 0.2737, 0.5269, 0.4794], ["C", "2i", 0.2771, 0.9268, 0.0651], ["C", "2i", 0.3412, 0.9676, 0.1629], ["C", "2i", 0.4034, 0.2107, 0.851], ["C", "2i", 0.3748, 0.8188, 1.0053], ["C", "2i", 0.4329, 0.0466, 0.6945], ["C", "2i", 0.4656, 0.2492, 0.9509], ["C", "2i", 0.4575, 0.6833, 0.8579], ["C", "2i", 0.5007, 0.0997, 0.7944], ["O", "2i", 0.0734, 0.9052, 0.4007], ["O", "2i", 0.2808, 0.0988, 0.6708], ["O", "2i", 0.2907, 0.7977, 0.5146], ["O", "2i", 0.4763, 0.0471, 0.3626], ["N", "2i", 0.0382, 0.828, 0.7693], ["N", "2i", 0.1229, 0.2529, 0.3575], ["N", "2i", 0.334, 0.7762, 0.9], ["N", "2i", 0.4518, 0.6263, 0.7544], ["H", "2i", -0.0114, 0.7397, 0.2742], ["H", "2i", -0.0022, 0.9315, 0.7231], ["H", "2i", 0.1407, 0.8071, 0.8237], ["H", "2i", 0.1566, 0.9823, 0.03], ["H", "2i", 0.2799, 0.2594, 0.819], ["H", "2i", 0.2722, 0.0572, 0.2049], ["H", "2i", 0.3384, 0.2958, 0.5178], ["H", "2i", 0.3568, 0.5375, 0.547], ["H", "2i", 0.3812, 0.6893, 0.6824], ["H", "2i", 0.4413, 0.4327, 0.2782], ["S", "2i", 0.0654, 0.5414, 0.7927], ["S", "2i", 0.3655, 0.3668, 0.0516]], "relaxed_in": "r²SCAN+rVV10", "before_relaxation": {"source": "a measured one from the Crystallography Open Database", "space_group": "P-1", "cell": {"a": 8.413, "b": 9.707, "c": 11.035, "alpha": 81.28, "beta": 87.91, "gamma": 75.48}, "sites": [["Cd", "2i", 0.2493, 0.0296, 0.4896], ["C", "2i", 0.0068, 0.258, 0.2851], ["C", "2i", 0.0558, 0.4894, 0.3205], ["C", "2i", 0.0663, 0.6259, 0.3356], ["C", "2i", 0.1529, 0.3649, 0.3884], ["C", "2i", 0.1784, 0.637, 0.4215], ["C", "2i", 0.1916, 0.7803, 0.4472], ["C", "2i", 0.269, 0.3771, 0.4698], ["C", "2i", 0.2797, 0.5136, 0.486], ["C", "2i", 0.2909, 0.918, 0.058], ["C", "2i", 0.3509, 0.96, 0.1579], ["C", "2i", 0.388, 0.208, 0.8573], ["C", "2i", 0.3927, 0.8132, 0.9983], ["C", "2i", 0.4267, 0.0507, 0.6945], ["C", "2i", 0.4466, 0.25, 0.9573], ["C", "2i", 0.4781, 0.6745, 0.8561], ["C", "2i", 0.4894, 0.1021, 0.7997], ["O", "2i", 0.0882, 0.8936, 0.4027], ["O", "2i", 0.2749, 0.0943, 0.6699], ["O", "2i", 0.3046, 0.7851, 0.5163], ["O", "2i", 0.4764, 0.0319, 0.3678], ["N", "2i", 0.0484, 0.8433, 0.755], ["N", "2i", 0.1215, 0.2364, 0.3679], ["N", "2i", 0.3537, 0.7671, 0.893], ["N", "2i", 0.4761, 0.6129, 0.7546], ["H", "2i", 0.0008, 0.7075, 0.2901], ["H", "2i", 0.017, 0.921, 0.72], ["H", "2i", 0.135, 0.824, 0.795], ["H", "2i", 0.1837, 0.9595, 0.0312], ["H", "2i", 0.2816, 0.2505, 0.829], ["H", "2i", 0.2834, 0.031, 0.1975], ["H", "2i", 0.3382, 0.2955, 0.5126], ["H", "2i", 0.3561, 0.5228, 0.5411], ["H", "2i", 0.409, 0.661, 0.694], ["H", "2i", 0.438, 0.432, 0.26], ["S", "2i", 0.0744, 0.5602, 0.7755], ["S", "2i", 0.3452, 0.3711, 0.0526]]}}, "measured": ["Measured at an unlisted temperature: a = 8.413 Å, b = 9.707 Å, c = 11.035 Å, α = 81.28°, β = 87.91° and γ = 75.48° (Yu et al., CrystEngComm, 2013; COD 7209094). The relaxed volume is 6.2% smaller. In the measured cell, the relaxed fractional coordinates put every atom but H within 0.27 Å of its measured place, and every H within 0.34 Å. A measured place of H is often rough, above all where it was found with X-rays, which hardly see H and put it too near the atom that it is bonded to."], "notes_on_the_results": {"notes": ["DFT reaches this structure both by itself and after a learned potential has taken the relaxation's first steps. No distortion of lower symmetry was looked for, except any that an order of spins or orbitals brings, so the crystal may be unstable against one.", "Its volume ends 6% smaller than in the measured structure from which it began. The calculation leaves out thermal and zero-point expansion.", "Through its 5 O and 1 N, Cd shares an edge with 1 Cd. That count leaves out C and S.", "The strongest bonds, judged by their lengths, form chains, and the shortest contact between those is N–H at 1.81 Å. Between atoms other than H it is Cd–O at 2.65 Å.", "No moments survive from a start with parallel spins.", "The band gap is direct, at the zone-boundary point k = (0.5, 0.5, 0.5). Here k is in the reciprocal axes of the conventional cell."]}, "run_times": {"relaxation_and_ground_state": ["The learned potential PET-MAD, first guess at the structure, which DFT may not use (74 atoms): 81 s on 4 vCPUs (AMD EPYC).", "r²SCAN+rVV10 single point, 2 runs (74 atoms, 12 k-points, spin-polarised): 19 to 23 s each on 16 vCPUs (AMD EPYC).", "r²SCAN+rVV10 relaxation, 5 runs (74 atoms): from 13 s (8 k-points, 2 steps) to 58 s (12 k-points, 15 steps) on 16 vCPUs (AMD EPYC), summing to 2.5 min.", "r²SCAN+rVV10 single point with band energies, 3 runs (74 atoms, 12 k-points): from 21 s (bands at 30 k-points) to 48 s (bands at 96 k-points) on 16 vCPUs (AMD EPYC), summing to 1.7 min.", "Together these used 84 vCPU-minutes."]}}